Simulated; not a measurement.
{"formula": "YPd2Pb", "space_group": "Fm-3m", "property": "Raman spectrum", "method": {"name": "harmonic modes at Γ, from force constants by perturbation theory in r²SCAN", "program": "The DFT code, with our own scripts for the modes and their symmetries", "known_error": "In our tests on 8 metals, half of 23 measured Raman lines were met within 2.1%, but three were 13 to 15% off."}, "notes": ["The lines' areas aren't calculated.", "The k-points can move a metal's low modes far: in our tests a denser mesh raised one by half in one metal, and made a large imaginary one real in another.", "The vibrations are calculated without spin–orbit coupling, which can shift them with such heavy atoms."], "caution": "Some of these results are doubtful; see the notes after them.", "values": {"lines_allowed_by_symmetry": 1, "strongest_line_cm-1": 54, "strongest_line_percent_of_area": null, "strongest_line_efficiency_1e-9_per_cm_per_sr": null, "total_efficiency_1e-9_per_cm_per_sr": null, "lines": [{"frequency_cm-1": 54, "symmetry": "T2g", "kinetic_energy_and_motion": "Pd 100%"}], "optical_modes_by_where_symmetry_allows_them": {"Raman": "T2g", "infrared": "2T1u"}}, "structure": {"cell": {"a": 6.842}, "sites": [["Y", "4a", 0, 0, 0], ["Pd", "8c", 0.25, 0.25, 0.25], ["Pb", "4b", 0.5, 0.5, 0.5]], "relaxed_in": "r²SCAN", "starting_structure": "a measured one from the Crystallography Open Database"}, "ground_state": {"method": "r²SCAN", "program": "dft", "energy_above_hull_meV_per_atom": 11, "magnetic_order": "none"}, "notes_on_the_results": {"notes": ["In r²SCAN the crystal has no gap, so any laser would be in resonance.", "A separate calculation of its harmonic spectrum, by frozen waves, found no imaginary mode at its own wavevectors."]}, "run_times": {"this_property": ["r²SCAN DFPT Γ-point phonons with their ground state (4 atoms, 14×14×14 k-mesh): 2.9 min on 16 vCPUs (Intel Xeon)."]}}